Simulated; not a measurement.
{"formula": "Ag2Zn4Al3", "space_group": "P3m1", "property": "relaxed structure and formation energy", "method": {"name": "r²SCAN", "program": "dft", "known_error": "On alloys and other crystals with few anions or none in our tests, it missed measured formation enthalpies by 0.05 eV per atom and volumes by 1.5% on average. Its competing phases and elements may have used any of our builds. Put on one zero, their energies agreed within 0.13 meV per atom in nine of ten, but about one magnetic run in fifty ended in another state."}, "notes": ["A learned potential took the relaxation's first steps, and DFT finished it. No distortion of lower symmetry was looked for, except any that an order of spins or orbitals brings, so the crystal may be unstable against one.", "The hull is built from a list of measured and predicted phases of these elements, in the same method. Most of those were relaxed by a learned potential and then loosely by DFT, which in a few left the potential's cell as it was.", "In our tests the cohesive energies of 22 transition metals missed by 0.4 eV per atom on average, and a compound carries its elements' errors in proportion.", "The states at the Fermi level are averaged over about 0.1 eV.", "A label such as Ag1 counts that element's sites, in the structure's order.", "The formation energy is relative to fcc Ag, hcp Zn and fcc Al.", "Our list of phases has no other structure of this formula, so none was compared."], "structure": {"cell": {"a": 2.836, "c": 20.452}, "sites": [["Ag", "1a", 0, 0, 0], ["Ag", "1a", 0, 0, 0.2198], ["Zn", "1a", 0, 0, 0.3482], ["Zn", "1a", 0, 0, 0.5674], ["Zn", "1b", "1/3", "2/3", 0.6726], ["Zn", "1b", "1/3", "2/3", 0.8903], ["Al", "1a", 0, 0, 0.7822], ["Al", "1b", "1/3", "2/3", 0.1105], ["Al", "1b", "1/3", "2/3", 0.4573]], "relaxed_in": "r²SCAN", "before_relaxation": {"source": "a calculated one from the Alexandria database", "space_group": "P3m1", "cell": {"a": 2.896, "c": 20.366}, "sites": [["Ag", "1a", 0, 0, 0], ["Ag", "1a", 0, 0, 0.2181], ["Zn", "1a", 0, 0, 0.3475], ["Zn", "1a", 0, 0, 0.566], ["Zn", "1b", "1/3", "2/3", 0.6726], ["Zn", "1b", "1/3", "2/3", 0.8894], ["Al", "1a", 0, 0, 0.7815], ["Al", "1b", "1/3", "2/3", 0.1099], ["Al", "1b", "1/3", "2/3", 0.457]]}}, "values": {"formation_energy_eV_per_atom": 0.062, "energy_above_hull_meV_per_atom": 94, "cohesive_energy_eV_per_atom": 2.43, "band_gap_eV": 0.0, "states_at_fermi_level_per_eV_per_atom": 0.28, "unenhanced_sommerfeld_coefficient_mJ_per_K2_per_mol_of_atoms": 0.67, "density_g_per_cm3": 6.51, "volume_Å3_per_atom": 15.83, "magnetic_order": "none", "dimensions_of_bonding": 3, "is_polar": true, "nearest_neighbours_Å": {"Ag–Zn": 2.63, "Zn–Zn": 2.7, "Zn–Al": 2.75, "Ag–Al": 2.77}, "neighbours": {"Ag1": "3 Zn at 2.78 Å, 3 Al at 2.79 Å and 6 Ag at 2.84 Å [anticuboctahedron]", "Ag2": "1 Zn at 2.63 Å, 3 Al at 2.77 Å and 6 Ag at 2.84 Å", "Zn1": "1 Ag at 2.63 Å, 3 Al at 2.77 Å and 6 Zn at 2.84 Å", "Zn2 and Zn3": "9 Zn at 2.70 to 2.84 Å and 3 Al at 2.78 Å [anticuboctahedron]", "Zn4": "3 Al at 2.75 Å, 3 Ag at 2.78 Å and 6 Zn at 2.84 Å [anticuboctahedron]", "Al1 and Al3": "6 Zn at 2.75 to 2.78 Å and 6 Al at 2.84 Å [anticuboctahedron]", "Al2": "6 Ag (3 at 2.77 and 3 at 2.79 Å) and 6 Al at 2.84 Å [anticuboctahedron]"}, "lowest_mixture_of_other_formulas": [{"formula": "AgZn2", "space_group": "Fd-3m", "share_of_atoms": 0.667, "formation_energy_eV_per_atom": -0.048, "structure_is_by_analogy": true}, {"formula": "Al", "share_of_atoms": 0.333}], "energy_above_that_mixture_meV_per_atom": 94}, "notes_on_the_results": {"notes": ["No lower state came from starting with parallel or opposed spins."]}, "run_times": {"relaxation_and_ground_state": ["The learned potential PET-MAD, first guess at the structure, which DFT may not use (9 atoms): 6 s on 4 vCPUs (AMD EPYC).", "r²SCAN single point, 7 runs (9 atoms): from 11 s (288 k-points, light settings) to 34 s (867 k-points) on 4 vCPUs (Intel Xeon), summing to 2.6 min.", "r²SCAN single point, 4 runs (18 atoms, 144 k-points, spin-polarised, light settings): 14 to 49 s each on 16 vCPUs (Intel Xeon), summing to 1.8 min.", "r²SCAN relaxation, 2 runs (9 atoms): 8 s (338 k-points, 6 steps) and 15 s (867 k-points, 5 steps) on 16 vCPUs (Intel Xeon).", "r²SCAN single point with band energies (9 atoms, 392 k-points, bands at 230 k-points): 22 s on 16 vCPUs (Intel Xeon).", "Together these used 52 vCPU-minutes."]}}